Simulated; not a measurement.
{"film": "amorphous In–Ga–Zn oxide (In:Ga:Zn = 2:1:2)", "defect": "an oxygen vacancy", "method": "Plane-wave PAW DFT in VASP 6.6.1, with the potentials In_d, Ga_d_GW, Zn, O and H, at 450 eV, in a periodic amorphous cell of about 72 metal atoms, made self-consistent at the one k-point (¼, ¼, ¼). Each run begins with a rough one in PBEsol, which in a charged cell gives a BRMIX warning, as it starts from neutral atoms. Every run is a single point at a structure that r²SCAN relaxed in our DFT code, in a cell that a learned potential had quenched. A defect's structure is a minimum from a search about one site. It needn't be the lowest there, nor its charge the stable one. The cell has one defect for about 100 O, and a uniform background cancels any charge. Its O are matched to the perfect film's by the least movement, which also names any vacant site, and a distance from the defect is from the nearest of that site and its H. r²SCAN and LAK are meta-GGAs, and HSE06 is a screened hybrid. A quadrupole coupling, as NMR sees it, is C_Q = eQV_zz/h, where V_zz is the largest principal value in size of the electric field gradient at the nucleus, with the atoms at rest and no spin. η is that tensor's asymmetry, from 0 to 1, and near 1 the sign of C_Q means little. Q is 2.85783 for ²H, −25.58 for ¹⁷O, 772 for ¹¹⁵In, 107 for ⁷¹Ga and 122 for ⁶⁷Zn, in mb (Pyykkö, Mol. Phys. 116, 1328, 2018), the last good to 8%. The cores are frozen, so their polarisation is left out. The atoms described are any H, any hydroxyl's O, the nearest metal to any H on metal and, where electrons are trapped, the nearby metal or pair of metals whose spheres gain most s electrons in r²SCAN. Beside an H, those must also match the metals that hold the electrons in our DFT code. If that leaves no O or no metal, the most changed one is added, which is that within 4 Å whose 1s level the defect moves most, up or down. In, Ga and Zn count as bonded to O within 2.65, 2.35 and 2.5 Å, and to H within 2.45, 2.2 and 2.25, and H to O within 1.3.", "film's_making": "The film is modelled by 7 cubic, periodic and stoichiometric cells of 161 atoms, with no surface and no hydrogen of their own. A learned potential cooled each from a melt, at 10 K/ps from 1,900 to 700 K, at no pressure. 1 more of this film's cells was dropped for beginning to crystallise. r²SCAN relaxed the cells to zero pressure, though a cube keeps a shear stress of about 1 GPa, and aged them: it put a vacancy (neutral, and +2) or a proton at each O, or a hydride beside each metal atom, relaxed, undid that and relaxed again, and kept any form that was over 0.04 eV lower with no O–O or metal–metal bond. A wider search can still find lower ones. A sputtered or ALD film isn't made so, and its structure may differ.", "known_errors": "Against PySCF's r²SCAN with all electrons in 11 small molecules, the gradients at In, Ga and Zn were on average 10 to 12% too small with the usual potentials, and 2 to 4% with semicore ones, which free the next s and p shells. With either they were about 4% too small at O, and 3% too large at H. In four cells of amorphous InGaZnO₄, semicore potentials raised In's by 10%, Ga's by 9% and Zn's by 4%. No value here is corrected for that. In five defects' cells with the usual potentials, a cutoff of 600 eV or four k-points moved an element's in r²SCAN by under 1% on average. No larger cell was tried, and no second code has repeated a film.", "lab_check": "Against seven measured couplings of Zn, Ga and O in crystalline oxides and hydroxides, r²SCAN's median miss was 20%, which misses our bar of 15%, LAK's 20% and HSE06's 18%. r²SCAN's were 20 to 26% too small at three Ga, 43% at the one Zn, and up to 17% too large at three O. With semicore potentials, which we tried afterwards, its median miss was 18%. We found none at In or H, or in a film.", "series": "Quadrupole couplings: oxygen vacancies in amorphous In–Ga–Zn oxide (In:Ga:Zn = 2:1:2)", "cell": {"name": "cell 2, site 87", "atoms_with_no_defect": "In28 Ga14 Zn28 O91", "side_Å": 12.71, "film's_density_g/cm³": 6.03}, "charge": "+2", "metals_about_the_vacant_site_in_the_perfect_film": "In2GaZn", "atoms_within_4_Å_of_the_defect_or_described_below,_by_their_numbers_in_this_cell,_xyz_in_Å": "the vacant site: 0.00 0.00 0.00; O 102: -1.81 0.45 -0.27; Ga 35: -0.78 1.93 -0.04; Zn 60: 1.33 0.51 1.98; In 11: -1.44 -0.77 -1.82; O 87: -0.42 -2.29 -0.81; O 71: 0.20 2.04 1.53; In 15: 1.83 -1.50 -1.01; O 107: 0.44 -0.34 -2.63; O 84: 2.55 -0.52 0.80; O 85: 0.19 -0.87 2.65; O 104: 0.59 2.57 -1.03; Ga 33: -1.57 -0.61 2.75; O 91: 2.88 0.25 -1.76; In 22: 1.43 1.58 -2.63; O 157: -2.42 -1.94 1.75; Zn 44: -3.39 1.13 0.79; O 139: -2.26 2.92 0.61; O 118: -2.67 0.91 2.62; In 8: -1.96 -3.31 0.31", "about_this_form": ["A wider search in r²SCAN has since found a lower form at this site and charge."], "nuclei": [{"nucleus": "¹⁷O of atom 102", "is": "the most changed O within 4 Å", "neighbours_(and_how_many_O_each_metal_has)": "Ga at 1.81 Å (4 O), In at 2.01 Å (4 O), Zn at 2.02 Å (4 O)", "from_the_defect_Å": 1.88, "in_the_perfect_film": "Ga at 1.92 Å (5 O), Zn at 2.00 Å (4 O), In at 2.04 Å (5 O)", "moved_from_there_Å": 0.98, "in_the_perfect_film_in_r²SCAN": {"C_Q_MHz": 2.93, "η": 0.89}, "C_Q_MHz": {"r²SCAN": 5.22, "LAK": 4.83, "HSE06": 5.45}, "η": {"r²SCAN": 0.3, "LAK": 0.26, "HSE06": 0.34}}, {"nucleus": "¹¹⁵In of atom 15", "is": "the most changed metal within 4 Å", "neighbours": "O at 2.11, 2.18, 2.18, 2.39, 2.40 and 2.44 Å; nearest metal Zn at 3.06 Å", "from_the_defect_Å": 2.57, "in_the_perfect_film": "O at 2.10, 2.13, 2.17, 2.20, 2.41 and 2.60 Å; nearest metal In at 3.16 Å", "moved_from_there_Å": 0.52, "in_the_perfect_film_in_r²SCAN": {"C_Q_MHz": 188, "η": 0.96}, "C_Q_MHz": {"r²SCAN": -270, "LAK": -267, "HSE06": -286}, "η": {"r²SCAN": 0.7, "LAK": 0.7, "HSE06": 0.7}}], "other_atoms_within_4_Å": {"columns": "the atom (and its neighbours), its distance from the defect in Å, C_Q in MHz in the perfect film in r²SCAN, the same here in r²SCAN, LAK and HSE06, and η here in r²SCAN", "rows": ["Ga 35 (4 O, was 5 O) 2.08 13.1 -21.4 -21.4 -22.4 0.90", "Zn 60 (4 O, was 5 O) 2.44 16.3 18.0 18.3 18.3 0.27", "In 11 (4 O, was 5 O) 2.44 -243 -270 -268 -287 0.51", "O 87 (In3Zn) 2.46 3.68 3.33 3.03 3.59 0.63", "O 71 (InGaZn2) 2.56 0.95 1.45 1.42 1.50 0.78", "O 107 (In3Ga) 2.69 2.43 1.80 1.71 1.86 0.89", "O 84 (In2Zn2) 2.72 -2.21 -2.29 -2.20 -2.38 0.80", "O 85 (GaZn2) 2.80 5.28 5.13 4.73 5.34 0.73", "O 104 (InGaZn2) 2.83 2.53 3.76 3.58 3.89 0.87", "Ga 33 (4 O) 3.23 -23.4 -23.4 -23.5 -24.7 0.43", "O 91 (In3Zn) 3.39 0.79 1.17 1.07 1.28 0.62", "In 22 (5 O) 3.39 104 170 168 178 0.23", "O 157 (In2Ga) 3.56 5.99 6.21 5.79 6.47 0.57", "Zn 44 (4 O) 3.66 30.8 -26.4 -26.8 -27.6 0.87", "O 139 (InGa2Zn) 3.74 -3.36 -2.52 -2.37 -2.65 0.73", "O 118 (In2GaZn) 3.85 -1.97 -1.86 -1.87 -1.87 0.24", "In 8 (5 O) 3.86 -224 -317 -315 -337 0.19"]}, "run_times": ["r²SCAN ground state, with core levels and field gradients, in VASP, 2 runs (160 to 161 atoms): 544 to 639 s each on 16 vCPUs (AMD EPYC).", "LAK ground state, with core levels and field gradients, in VASP (160 atoms): 682 s on 16 vCPUs (Intel Xeon).", "HSE06 ground state, with core levels and field gradients, in VASP (160 atoms): 3,024 s on 16 vCPUs (AMD EPYC)."]}